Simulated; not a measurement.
{"conductor": "TiSi2 (C54)", "space_group": "Fddd", "boundary": "(101) twin boundary", "disorientation_deg": 59, "guest": "N as an interstitial", "series": ["The resistance that guests add to the (101) twin boundary of TiSi2 (C54)", "The resistance that N adds to conductors' grain boundaries"], "method": "Landauer transmission at zero bias between two semi-infinite perfect crystals, from plane-wave PAW DFT in our DFT code, in r²SCAN, PBEsol and LAK (the meta-GGA of Lebeda, Aschebrock and Kümmel), all on one structure. The junction's potential comes from a slab of 139 atoms, with about 15 Å or more of each crystal, k-points that span 38 Å or more, a Gaussian smearing of 0.1 eV and no search for lower electronic states. Each crystal's potential comes from a bulk run of its own. The plane waves fade out smoothly around 510 eV in r²SCAN, 480 eV in PBEsol and 570 eV in LAK. The conductance per area, G, is averaged over the electrons' energies at 300 K, with the atoms at rest, and is summed over 948 inequivalent k-points in r²SCAN, which the program refined. With G₁ and G₂ the perfect crystals' ballistic conductances, the specific resistance is 1/G − (1/G₁ + 1/G₂)/2, a formula that takes the arriving electrons' directions to be randomised. 1 fΩ m² is 10⁻¹⁵ Ω m². Those sizes and methods are of the cell with 2.49 guests per nm². The clean boundary has the same cutoffs, in its own repeat.", "structure_found_by": "The clean boundary is flat, ordered and at 0 K. 928 trials on interatomic potentials, ranked by the learned potential PET-MAD, proposed its forms, at the crystal's own composition. r²SCAN relaxed the best in a periodic bicrystal, whose boundaries are about 14 Å apart, and this is the lowest that ended soundly, or the simplest that ties with it. It was then set between two perfect crystals at r²SCAN's lattice, which were held at the offset of that bicrystal's grains, and r²SCAN relaxed the 19 Å between them again, in a slab with about 7 Å or more of each. At 1.24 guests per nm², a learned potential proposed the guest's sites, r²SCAN relaxed 6 of them, and the lowest sound one was taken. Each denser cell starts from that site in a smaller repeat, with no new search, so it needn't be the lowest form at its coverage, and whether it would form wasn't calculated. Every cell was relaxed as a bicrystal with guests at one of its two boundaries, whose grains could part and slide, and then between perfect crystals as the clean one was. The guests are an ordered array, and not a random one. The dilute guest had no moment over 0.1 μB, so no cell has spin.", "tests": "On 15 ordered grain boundaries in 11 conductors, 25 Å of each crystal in the slab changed the resistance by at most 0.5%. Relaxing a region about 10 Å thicker around each of those boundaries changed its resistance by at most 2%. As a second code, SIESTA with TBtrans repeated 200 of our smaller ordered boundaries in PBEsol, on the same structures and by the same formula. Of those, 95 had a guest, and 183 were drawn at random. It gave no result on 2 more. Our DFT code's whole resistance differed from SIESTA's by a median 1.3%, and by at most 20%. In seven null tests, in which the guest was the host's own atom in a shaken supercell, the resistance came within 1.5% of the clean boundary's, and our margin for a real change is twice that. Without the refined run, what the guests add in the main method moved by a median 0.2% of the clean boundary's resistance, and by at most 3%, in 51 cells of 19 cases. A null test at copper's coherent twin was then 3.6% off, so without that run the margin is 7% at a boundary that reflects under a tenth.", "lab_check": "We found no usable measurement of what a known amount of an impurity adds to a boundary's resistance. On elemental metals' clean boundaries this method missed its lab check, as in earlier studies, since real polycrystals resisted up to several times as much.", "the_dilute_site": {"about": "In r²SCAN, PBEsol and RPBE, on r²SCAN's structures, scaled to each method's lattice, at a fixed length and at 0 K. A negative energy favours the boundary over the guest's lowest such site in the bulk. In 20 tests, twice the area moved such an energy by about 0.04 eV on average (3 to 6% of the mean size), and by 0.2 eV at most. The lab check above isn't of these energies.", "sort": "an added atom", "distance_from_the_boundary's_plane_A": 0.0, "segregation_energy_eV": {"r²SCAN": -0.46, "PBEsol": -0.54, "RPBE": -0.38}}, "by_coverage": [{"guests_per_nm2": 1.24, "guests'_spacing_along_their_rows_and_between_those_A": [9.6, 8.4], "doubts": ["Some of these results are doubtful; see the notes after them."], "results": {"r²SCAN": {"specific_resistance_fOhm_m2": 1.2, "conductance_per_fOhm_m2": 0.3636, "perfect_crystal's_ballistic_conductance_per_fOhm_m2": 0.644, "percent_of_channels_reflected": 43.5, "program's_estimate_of_the_k_sum's_error_in_the_conductance_percent": 0.7}, "PBEsol": {"specific_resistance_fOhm_m2": 1.21, "conductance_per_fOhm_m2": 0.3624, "perfect_crystal's_ballistic_conductance_per_fOhm_m2": 0.643, "percent_of_channels_reflected": 43.7, "program's_estimate_of_the_k_sum's_error_in_the_conductance_percent": 0.7}, "LAK": {"specific_resistance_fOhm_m2": 1.17, "conductance_per_fOhm_m2": 0.3683, "perfect_crystal's_ballistic_conductance_per_fOhm_m2": 0.647, "percent_of_channels_reflected": 43.1, "program's_estimate_of_the_k_sum's_error_in_the_conductance_percent": 0.7}}, "clean_boundary's_specific_resistance_fOhm_m2": {"r²SCAN": 0.982, "PBEsol": 0.97, "LAK": 0.965}, "added_resistance_fOhm_m2": {"r²SCAN": 0.215, "PBEsol": 0.235, "LAK": 0.205}, "added_as_percent_of_the_clean": {"r²SCAN": 22, "PBEsol": 24, "LAK": 21}, "agreement": "All 3 methods with a value have it raise the resistance, by 21% to 24%.", "in_r²SCAN": {"guest's_neighbours_within_1.25_times_its_shortest_bonds_A": {"Si": [1.83, 1.86, 1.88], "Ti": [2.09, 2.09]}, "widening_over_the_clean_boundary_A": 0.08, "grains'_slide_from_the_start_A": 0.0, "largest_change_in_a_distance_under_3.5_A_from_the_start_A": 0.02, "guest's_Bader_charge_e": -2.37}, "notes_on_the_results": {"doubts": ["In r²SCAN and PBEsol and LAK this cell or the clean one lacks the second, refined self-consistent run, so their difference is less sure."]}}, {"guests_per_nm2": 2.49, "guests'_spacing_along_their_rows_and_between_those_A": [4.9, 8.2], "doubts": ["Some of these results are doubtful; see the notes after them."], "results": {"r²SCAN": {"specific_resistance_fOhm_m2": 1.42, "conductance_per_fOhm_m2": 0.3359, "perfect_crystal's_ballistic_conductance_per_fOhm_m2": 0.644, "percent_of_channels_reflected": 47.8, "program's_estimate_of_the_k_sum's_error_in_the_conductance_percent": 0.6}, "PBEsol": {"specific_resistance_fOhm_m2": 1.45, "conductance_per_fOhm_m2": 0.3325, "perfect_crystal's_ballistic_conductance_per_fOhm_m2": 0.643, "percent_of_channels_reflected": 48.3, "program's_estimate_of_the_k_sum's_error_in_the_conductance_percent": 0.6}, "LAK": {"specific_resistance_fOhm_m2": 1.39, "conductance_per_fOhm_m2": 0.3409, "perfect_crystal's_ballistic_conductance_per_fOhm_m2": 0.647, "percent_of_channels_reflected": 47.3, "program's_estimate_of_the_k_sum's_error_in_the_conductance_percent": 0.6}}, "clean_boundary's_specific_resistance_fOhm_m2": {"r²SCAN": 0.982, "PBEsol": 0.97, "LAK": 0.965}, "added_resistance_fOhm_m2": {"r²SCAN": 0.442, "PBEsol": 0.483, "LAK": 0.424}, "added_as_percent_of_the_clean": {"r²SCAN": 45, "PBEsol": 50, "LAK": 44}, "agreement": "All 3 methods with a value have it raise the resistance, by 44% to 50%.", "in_r²SCAN": {"guest's_neighbours_within_1.25_times_its_shortest_bonds_A": {"Si": [1.85, 1.87, 1.87], "Ti": [2.1, 2.1]}, "widening_over_the_clean_boundary_A": 0.13, "grains'_slide_from_the_start_A": 0.01, "largest_change_in_a_distance_under_3.5_A_from_the_start_A": 0.2, "guest's_Bader_charge_e": -2.38}, "notes_on_the_results": {"doubts": ["In r²SCAN and PBEsol and LAK this cell or the clean one lacks the second, refined self-consistent run, so their difference is less sure."]}}], "the_boundary": {"about": "In r²SCAN, for the clean boundary in the periodic bicrystal. A bond joins unlike atoms within 3.47 Å. An atom is disturbed if its neighbours lie, as a root mean square, over a tenth of the shortest bond from their places in either grain.", "lattice_constants_A": [4.779, 8.228, 8.521], "energy_J_m2": 0.306, "excess_volume_A3_per_A2": -0.12, "repeat's_area_A2": 40.2, "the_boundary's_plane_is": "a mirror", "disturbed_atoms_per_nm2": 14.9, "net_bonds_missing_per_nm2": 0.0, "shortest_distances_A": {"bicrystal": {"Si–Si": 2.5, "Si–Ti": 2.52, "Ti–Ti": 3.14}, "bulk": {"Si–Si": 2.52, "Si–Ti": 2.55, "Ti–Ti": 3.19}}}, "structure_at_2.49_guests_per_nm2": {"guest's_place_among_the_atoms_between_counted_from_0": 30, "repeat_in_the_plane_A": [[8.228, 0.0, 0.0], [0.0, 4.885, 0.0]], "lower_crystal": {"fills_the_heights_below_A": 5.148, "vectors_A": [[0.0, 4.885, 0.0], [-8.228, 0.0, 0.0], [4.114, -1.1688, 2.0841]], "atoms_A": [["Ti", 13.37, 5.624, 12.442], ["Ti", 11.313, 4.35, 10.358], ["Si", 7.919, 3.076, 8.274], ["Si", 10.593, 3.076, 8.274], ["Si", 8.536, 4.35, 10.358], ["Si", 14.09, 4.35, 10.358]]}, "atoms_between_A": [["Ti", 1.026, 4.24, 6.187], ["Ti", 3.089, 1.8, 6.189], ["Si", 0.315, 1.797, 6.177], ["Si", 5.86, 1.807, 6.189], ["Si", 3.8, 4.241, 6.179], ["Si", 6.481, 4.251, 6.185], ["Si", 7.918, 3.069, 8.248], ["Si", 1.757, 0.638, 8.264], ["Si", 2.365, 3.08, 8.269], ["Si", 4.419, 0.633, 8.26], ["Ti", 7.196, 0.629, 8.277], ["Ti", 5.145, 3.077, 8.285], ["Si", 0.317, 4.343, 10.313], ["Si", 3.817, 1.901, 10.342], ["Si", 6.471, 1.919, 10.343], ["Ti", 1.043, 1.907, 10.356], ["Si", 5.864, 4.378, 10.352], ["Ti", 3.08, 4.348, 10.365], ["Si", 7.952, 0.745, 12.382], ["Si", 1.764, 3.197, 12.424], ["Si", 2.371, 0.758, 12.434], ["Ti", 7.177, 3.196, 12.439], ["Si", 4.405, 3.189, 12.458], ["Ti", 5.187, 0.734, 12.486], ["Si", 0.457, 1.964, 14.533], ["Si", 6.652, 0.02, 14.534], ["Ti", 0.98, 4.457, 14.534], ["Si", 5.629, 2.213, 14.534], ["Si", 3.746, 4.474, 14.534], ["Ti", 3.053, 2.03, 14.534], ["N", 7.244, 3.149, 14.534], ["Ti", 5.187, 0.734, 16.583], ["Si", 4.405, 3.189, 16.611], ["Ti", 7.177, 3.197, 16.629], ["Si", 2.37, 0.758, 16.635], ["Si", 1.764, 3.197, 16.644], ["Si", 7.952, 0.746, 16.686], ["Ti", 3.079, 4.348, 18.704], ["Si", 5.864, 4.379, 18.717], ["Ti", 1.043, 1.908, 18.713], ["Si", 6.471, 1.919, 18.726], ["Si", 3.817, 1.901, 18.727], ["Si", 0.316, 4.343, 18.756], ["Ti", 5.145, 3.077, 20.784], ["Ti", 7.196, 0.63, 20.792], ["Si", 4.418, 0.633, 20.808], ["Si", 2.365, 3.08, 20.8], ["Si", 1.757, 0.638, 20.804], ["Si", 7.918, 3.07, 20.82], ["Ti", 3.089, 1.8, 22.879], ["Ti", 1.026, 4.241, 22.881], ["Si", 3.8, 4.241, 22.89], ["Si", 6.481, 4.251, 22.883], ["Si", 0.315, 1.797, 22.891], ["Si", 5.86, 1.807, 22.879]], "upper_crystal": {"fills_the_heights_above_A": 23.921, "vectors_A": [[0.0, -4.885, 0.0], [8.228, 0.0, 0.0], [-4.114, 1.1688, 2.0841]], "atoms_A": [["Ti", 3.085, 1.803, 22.879], ["Ti", 5.142, 3.076, 20.795], ["Si", 8.536, 4.35, 18.711], ["Si", 5.862, 4.35, 18.711], ["Si", 7.919, 3.076, 20.795], ["Si", 2.365, 3.076, 20.795]]}}, "run_times": ["r²SCAN relaxation between two leads, in our DFT code (90 atoms): 9 s on one H200.", "r²SCAN relaxation of a bicrystal and its third vector, in our DFT code, 4 runs (84 to 169 atoms): 27 to 158 s each on 32 vCPUs (AMD EPYC, Intel Xeon).", "r²SCAN relaxation between two leads, in our DFT code, 2 runs (91 to 181 atoms): 140 to 262 s each on 32 vCPUs (AMD EPYC 9755, Intel Xeon).", "r²SCAN transmission in our DFT code, 3 runs (138 to 277 atoms): 1,063 to 7,365 s each on 32 vCPUs (Intel Xeon).", "PBEsol transmission in our DFT code, 3 runs (138 to 277 atoms): 1,307 to 6,319 s each on 32 vCPUs (AMD EPYC, AMD EPYC 9755, Intel Xeon).", "LAK transmission in our DFT code, 2 runs (139 to 277 atoms): 3,470 to 13,843 s each on 32 vCPUs (AMD EPYC, AMD EPYC 9755).", "LAK transmission in our DFT code (138 atoms): 87 s on one H100."]}